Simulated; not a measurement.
{"formula": "LaNiCuGaSn", "space_group": "P4/nmm", "property": "optical response and colour of a metal", "method": {"name": "r²SCAN", "program": "dft", "known_error": "In our tests on 21 metals, its reflectance near 633 nm missed the measured one by 4 percentage points in the median, but by 19 to 28 in copper, TiN and AuAl₂, and in an earlier test by 38 in VN."}, "notes": ["The spectrum is that of independent particles, without local fields or spin–orbit coupling. The free electrons' damping isn't calculated, but taken as 0.1 eV. The transitions between bands are smeared by 0.1 eV, and their lifetimes, which would smooth peaks and dips, are left out.", "A reflectance is a flat surface's at normal incidence, and the colour is that of its mirror reflection in daylight. They and ε are means over polarisations. The film is free-standing and has that mean ε, and the sunlight is AM1.5G. The sphere is far smaller than the wavelength, and a value for a range is a mean over photon energy.", "r²SCAN puts the filled d bands of Cu too high, so any transitions from them begin too low, in a true metal by some tenths of an eV. r²SCAN misplaces the f levels of La, so the transitions from or to them are unreliable.", "The lowest plasmon is taken as the first energy at which ε₁ rises through zero with an ε₂ under 2, or under 5 if that zero is sharp. The strongest peak of energy loss can lie far higher. Over 8 eV ε₁ often grazes zero, so the plasmon can be many eV wide, and another zero could have counted. Its energy hasn't been tested against measurement."], "structure": {"origin_choice": 2, "cell": {"a": 4.383, "c": 10.025}, "sites": [["La", "2c", 0.25, 0.25, 0.2353], ["Ni", "2c", 0.25, 0.25, 0.639], ["Cu", "2a", 0.75, 0.25, 0], ["Ga", "2c", 0.25, 0.25, 0.8776], ["Sn", "2b", 0.75, 0.25, 0.5]], "relaxed_in": "r²SCAN", "starting_structure": "a calculated one from the Open Quantum Materials Database"}, "values": {"unscreened_plasma_energy_of_free_electrons_eV": 4.48, "least_unscreened_plasma_energy_over_polarisations_eV": 3.67, "polarisation_of_plasmon_and_onset": "across c", "lowest_plasmon_eV": 13.27, "interband_onset_eV": null, "reflectance_percent": {"450 nm": 44, "550 nm": 45, "633 nm": 51, "650 nm": 53}, "permittivity_at_633_nm": {"ε1": -3.0, "ε2": 12}, "interband_ε2": {"0.5 eV": 64, "0.75 eV": 33, "1 eV": 29, "1.25 eV": 24, "1.5 eV": 18, "2 eV": 12, "3 eV": 9.4, "5 eV": 7.5}, "plasmonic_quality_−ε1/ε2_at_633_nm": 0.24, "colour_CIELAB": {"L*": 74, "a*": 2, "b*": 3, "C*": 4}, "sunlight_absorbed_by_an_opaque_piece_percent": 42, "daylight_through_a_10_nm_film_percent": 35, "width_of_hyperbolic_range_eV": 0.0, "absorption_of_a_small_sphere_in_water_um2_per_um3": {"400 to 700 nm": 21, "700 to 1350 nm": 6.5}, "mean_interband_ε2_from_800_to_2500_nm": 31}, "ground_state": {"method": "r²SCAN", "program": "dft", "energy_above_hull_meV_per_atom": 50, "magnetic_order": "none"}, "notes_on_the_results": {"notes": ["The free electrons' plasma energy is 4.48 eV (4.8 across c and 3.7 along c). The plasmon is given for light polarised across c, where the crystal conducts best. That polarisation's ε₁ first rises through zero at 3.03 eV, but with an ε₂ of 9.2 that is too damped to count as a plasmon. The lowest zero that is sharp, or has little loss, is the plasmon at 13.27 eV.", "Up to 8 eV, the mean ε₂ of the transitions between bands has a local peak of 13 at 3.7 eV. For light polarised across c, the ε₂ of the transitions between bands is already over 1 at 0.3 eV, the lowest energy that is looked at, so no onset is given. A clear window, in which it stays under 1 just above the plasmon, is looked for only where the plasmon lies under 5 eV.", "At 633 nm, depending on the polarisation, it reflects 53% across c and 47% along c, a contrast of 7 points by the unrounded values.", "The absorption of a small sphere of it in water has no strong, clear peak between 0.5 and 5 eV, but rises to 69 μm² per μm³ by 5 eV. The sphere's plasmon needs ε₁ near −3.5 and a small ε₂.", "From 2.12 eV to 2.56 eV, ε₁ is negative for one polarisation and positive for another, and that is the widest of several such stretches. But to count as hyperbolic it has to be larger in size than ε₂ in both, and no such range is 0.05 eV wide. Within that stretch it comes nearest at 2.19 eV, where ε is −0.71 + 12i across c and 0.63 + 11i along c."]}, "run_times": {"this_property": ["r²SCAN single point with independent-particle optics (10 atoms, 294 k-points, 147-point k-mesh for the optics, 168 bands, k·p interpolation between the k-points): 1.8 min on 4 vCPUs (Intel Xeon)."]}}